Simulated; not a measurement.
{"formula": "Ni2PtZn", "space_group": "I-4m2", "property": "magnetic ground state among collinear orders", "method": {"name": "r²SCAN", "program": "dft", "known_error": "On metals of V to Ni other than oxides and halides in our tests, it told rightly whether a magnet has a net moment or is an antiferromagnet in 82 of 96, made strong magnets' net moments 14% too large on average, and gave moments to 13 of 22 that have no magnetic order. Its competing phases and elements may have used any of our builds. Put on one zero, their energies agreed within 0.13 meV per atom in nine of ten, but about one magnetic run in fifty ended in another state."}, "notes": ["The moments are spins alone, and a site's is that within a sphere whose radius is about 0.4 of its atom's shortest bond.", "A label such as Ni1 counts that element's sites, in the structure's order.", "The values with spin–orbit coupling rest on a further run, with no atom moved and the spins started along c. All the others leave it out.", "Moments that are too large can reverse the polarisation's sign, as they do in iron.", "In our tests r²SCAN made most magnetic metals' net moments too large, a few by over half. A weak moment can be several times too large, and even a large one may not be real."], "caution": "Some of these results are doubtful; see the notes after them.", "values": {"magnetic_order": "ferromagnetic", "kind_of_order_is_decided_in_this_method": true, "net_moment_μB_per_formula_unit": 1.49, "magnetisation_T": 0.35, "site_moments_μB": {"Ni1": 0.58, "Ni2": 0.87, "Pt": 0.19}, "spin_polarisation_at_fermi_level_percent": -62, "with_spin_orbit": {"sizes_of_spin_moments_μB": {"Ni": {"from": 0.58, "to": 0.87}, "Pt": 0.19}, "net_spin_moment_μB_per_formula_unit": 1.49}, "without_it_on_the_same_k_points": {"sizes_of_spin_moments_μB": {"Ni": {"from": 0.59, "to": 0.87}, "Pt": 0.19}, "net_spin_moment_μB_per_formula_unit": 1.51}, "list_of_orders": [{"order": "parallel spins", "energy_meV_per_magnetic_atom": 0}, {"order": "spins opposed in all of the Ni2–Ni2 pairs at 3.73 Å, half at 4.44 Å and none at 7.15 Å (0.8 μB on only half of the Ni)", "energy_meV_per_magnetic_atom": 39}, {"order": "spins opposed in all of the Ni2–Ni2 pairs at 3.73 Å, half at 4.44 Å and all at 7.15 Å (0.8 μB on only half of the Ni)", "energy_meV_per_magnetic_atom": 41}]}, "structure": {"cell": {"a": 3.732, "c": 7.142}, "sites": [["Ni", "2a", 0, 0, 0], ["Ni", "2c", 0, 0.5, 0.25], ["Pt", "2b", 0, 0, 0.5], ["Zn", "2d", 0, 0.5, 0.75]], "relaxed_in": "r²SCAN", "starting_structure": "a calculated one from the Alexandria database"}, "ground_state": {"method": "r²SCAN", "program": "dft", "energy_above_hull_meV_per_atom": 55}, "notes_on_the_results": {"notes": ["By their coarse meshes of k-points, the list's energies can be several meV off.", "The polarisation is averaged over about 0.1 eV, and is negative since it favours the minority spin.", "This is the lowest state found from 11 collinear starts. The list's distances and energies, per Ni, are from rougher runs with fewer k-points, on the structure relaxed from parallel spins. With the two compared states relaxed and with the full k-points, the best other state lies 38 meV per Ni higher. The list leaves out further states, from +44 up."]}}